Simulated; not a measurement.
{"formula": "RbAl(SO4)2", "space_group": "P-3m1", "property": "effective masses", "method": {"name": "r²SCAN without spin–orbit coupling or phonons, as the bare bands' conductivity masses, averaged over each edge's carriers at 300 K", "program": "The DFT code and BoltzTraP2 26.3.1", "known_error": "We have no test on bands as narrow as its holes', whose masses depend strongly on the functional, and whose real carriers often hop as small polarons, while in our tests the electrons' masses of 12 semiconductors were 8% off HSE06's."}, "notes": ["A carrier's mass is the harmonic mean over directions.", "The distance to the next band is the least at one k-point, among the states within 0.1 eV of the edge.", "The remaining notes are on the crystal's structure and ground state.", "The gap in r²SCAN is typically 20 to 30% too narrow, by our tests."], "structure": {"cell": {"a": 4.993, "c": 7.994}, "sites": [["Rb", "1a", 0, 0, 0], ["Al", "1b", 0, 0, 0.5], ["S", "2d", "1/3", "2/3", 0.297], ["O", "2d", "1/3", "2/3", 0.1159], ["O", "6i", 0.1727, 0.8273, 0.359]], "relaxed_in": "r²SCAN", "starting_structure": "a calculated one from the Materials Cloud three-dimensional crystals database, as copied in the data set Massive Atomic Diversity"}, "values": {"electron_mass_mₑ": 0.53, "electron_masses_by_direction_mₑ": {"in the ab plane": 0.52, "along c": 0.55}, "electron_density_of_states_mass_mₑ": 0.52, "effective_density_of_conduction_states_at_300_K_per_cm3": 9.5e+18, "conduction_bottom_at": "Γ", "distance_to_the_next_conduction_band_eV": 1.38, "hole_mass_mₑ": 3.3, "hole_masses_by_direction_mₑ": {"in the ab plane": 2.8, "along c": 5.8}, "hole_density_of_states_mass_mₑ": 14, "effective_density_of_valence_states_at_300_K_per_cm3": 1.3e+21, "valence_top_at": "Γ", "distance_to_the_next_valence_band_eV": 0.0}, "ground_state": {"method": "r²SCAN", "program": "dft", "energy_above_hull_meV_per_atom": 35, "magnetic_order": "none"}, "notes_on_the_results": {"notes": ["The remaining notes are on the crystal's structure and ground state.", "The crystal lies 35 meV per atom above another structure of this formula, one from OQMD in space group P-3."]}, "run_times": {"this_property": ["r²SCAN single point with band energies, 2 runs (12 atoms, 75 k-points): 5 s (bands at 1 k-point) and 8 s (bands at 54 k-points) on 4 vCPUs (AMD EPYC).", "r²SCAN single point with band energies, 4 runs (12 atoms, 75 k-points): from 7 s (bands at 259 k-points) to 14 s (bands at 320 k-points) on 16 vCPUs (AMD EPYC), summing to 37 s.", "BoltzTraP2, band interpolation and Boltzmann transport (12 atoms, 5 bands, 559 irreducible k-points): 8 s on 4 vCPUs (Intel Xeon).", "Together these used 11 vCPU-minutes."]}}